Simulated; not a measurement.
{"formula": "MgRh2In", "space_group": "Fm-3m", "property": "relaxed structure and formation energy", "method": {"name": "r²SCAN", "program": "dft", "known_error": "On alloys and other crystals with few anions or none in our tests, it missed measured formation enthalpies by 0.05 eV per atom and volumes by 1.5% on average. Its competing phases and elements may have used one too. Put on one zero, their energies agreed within 0.13 meV per atom in nine of ten, but about one magnetic run in fifty ended in another state."}, "notes": ["A learned potential took the relaxation's first steps, and DFT finished it. No distortion of lower symmetry was looked for, except any that an order of spins or orbitals brings, so the crystal may be unstable against one.", "The hull is built from a list of measured and predicted phases of these elements, in the same method. Most of those were relaxed by a learned potential and then loosely by DFT, which in a few left the potential's cell as it was.", "In our tests the cohesive energies of 22 transition metals missed by 0.4 eV per atom on average, and a compound carries its elements' errors in proportion.", "The states at the Fermi level are averaged over about 0.1 eV.", "The formation energy is relative to hcp Mg, fcc Rh and tetragonal In.", "Our list of phases has no other structure of this formula, so none was compared.", "The relaxed crystal is itself among the listed phases, one from the Materials Project."], "values": {"formation_energy_eV_per_atom": -0.602, "energy_above_hull_meV_per_atom": 0, "cohesive_energy_eV_per_atom": 4.35, "band_gap_eV": 0.0, "states_at_fermi_level_per_eV_per_atom": 0.32, "unenhanced_sommerfeld_coefficient_mJ_per_K2_per_mol_of_atoms": 0.76, "density_g_per_cm3": 9.2, "volume_Å3_per_atom": 15.57, "magnetic_order": "none", "dimensions_of_bonding": 3, "is_polar": false, "nearest_neighbours_Å": {"Mg–Rh": 2.72, "Rh–In": 2.72}, "neighbours": {"Mg": "8 Rh at 2.72 Å and 6 In at 3.15 Å", "Rh": "4 In at 2.72 Å, 4 Mg at 2.72 Å and 6 Rh at 3.15 Å", "In": "8 Rh at 2.72 Å and 6 Mg at 3.15 Å"}, "lowest_mixture_of_other_formulas": [{"formula": "MgRh3In2", "space_group": "P-3m1", "share_of_atoms": 0.6, "formation_energy_eV_per_atom": -0.603, "structure_is_by_analogy": true}, {"formula": "Mg3Rh4In", "space_group": "R-3m", "share_of_atoms": 0.4, "formation_energy_eV_per_atom": -0.535, "structure_is_from": "Alexandria"}], "energy_above_that_mixture_meV_per_atom": -26}, "structure": {"cell": {"a": 6.292}, "sites": [["Mg", "4a", 0, 0, 0], ["Rh", "8c", 0.25, 0.25, 0.25], ["In", "4b", 0.5, 0.5, 0.5]], "relaxed_in": "r²SCAN", "before_relaxation": {"source": "a calculated one from the Open Quantum Materials Database", "space_group": "Fm-3m", "cell": {"a": 6.349}, "sites": [["Mg", "4a", 0, 0, 0], ["Rh", "8c", 0.25, 0.25, 0.25], ["In", "4b", 0.5, 0.5, 0.5]]}}, "notes_on_the_results": {"notes": ["No lower state came from starting with parallel spins."]}, "run_times": {"relaxation_and_ground_state": ["The learned potential PET-MAD, first guess at the structure, which DFT may not use (4 atoms): 8 s on 4 vCPUs (Intel Xeon).", "r²SCAN single point, 4 runs (4 atoms): from 4 s (8×8×8 k-mesh, light settings) to 6 s (5×5×5 k-mesh, spin-polarised) on 4 vCPUs (AMD EPYC), summing to 20 s.", "r²SCAN relaxation, 2 runs (4 atoms, 4 steps): 6 s (9×9×9 k-mesh) and 11 s (15×15×15 k-mesh) on 4 vCPUs (AMD EPYC).", "r²SCAN single point with band energies (4 atoms, 9×9×9 k-mesh, bands at 132 k-points): 7 s on 4 vCPUs (AMD EPYC).", "Together these used 3.5 vCPU-minutes."]}}